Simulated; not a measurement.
{"formula": "Na4Sc3InS8", "space_group": "R-3m", "property": "effective masses", "method": {"name": "r²SCAN without spin–orbit coupling or phonons, as the bare bands' conductivity masses, averaged over each edge's carriers at 300 K", "program": "The DFT code and BoltzTraP2 26.3.1", "known_error": "In our tests against HSE06 with spin–orbit coupling, r²SCAN's mean masses were 8% off for the electrons of 12 semiconductors and 13% off for the holes of nine, which were mostly too light."}, "notes": ["A carrier's mass is the harmonic mean over directions.", "The distance to the next band is the least at one k-point, among the states within 0.1 eV of the edge.", "Spin–orbit coupling on its heavy atoms can change the masses markedly.", "Spin–orbit coupling splits a degenerate valence top, and can make the holes' density-of-states mass lighter.", "The calculated cell is nearly 4 copies of a smaller one. That folds the bands, so the next band can be the same one, brought from another wavevector.", "The remaining notes are on the crystal's structure and ground state.", "The gap in r²SCAN is typically 20 to 30% too narrow, by our tests."], "values": {"electron_mass_mₑ": 0.39, "electron_masses_by_direction_mₑ": {"in the ab plane": 0.28, "along c": 2.1}, "electron_density_of_states_mass_mₑ": 0.5, "effective_density_of_conduction_states_at_300_K_per_cm3": 8.9e+18, "distance_to_the_next_conduction_band_eV": 0.59, "hole_mass_mₑ": 0.99, "hole_masses_by_direction_mₑ": {"in the ab plane": 0.7, "along c": 6.5}, "hole_density_of_states_mass_mₑ": 2.3, "effective_density_of_valence_states_at_300_K_per_cm3": 8.8e+19, "distance_to_the_next_valence_band_eV": 0.0}, "structure": {"cell": {"a": 7.556, "c": 19.769}, "sites": [["Na", "3a", 0, 0, 0], ["Na", "9e", 0.5, 0, 0], ["Sc", "9d", 0.5, 0, 0.5], ["In", "3b", 0, 0, 0.5], ["S", "6c", 0, 0, 0.2386], ["S", "18h", 0.1648, 0.8352, 0.0936]], "relaxed_in": "r²SCAN", "starting_structure": "a calculated one from the Alexandria database"}, "ground_state": {"method": "r²SCAN", "program": "dft", "energy_above_hull_meV_per_atom": 14, "magnetic_order": "none"}, "notes_on_the_results": {"notes": ["Two bands meet at the valence top, to within 5 meV."]}, "run_times": {"this_property": ["r²SCAN single point with band energies (16 atoms, 3×3×3 k-mesh, bands at 28 k-points): 20 s on 4 vCPUs (Intel Xeon).", "r²SCAN single point with band energies, 5 runs (16 atoms, 3×3×3 k-mesh): from 8 s (bands at 83 k-points) to 22 s (bands at 155 k-points) on 16 vCPUs (Intel Xeon), summing to 78 s.", "BoltzTraP2, band interpolation and Boltzmann transport (16 atoms, 5 bands, 370 irreducible k-points): 11 s on 4 vCPUs (Intel Xeon).", "Together these used 23 vCPU-minutes."]}}